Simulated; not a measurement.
{"formula": "K2AgCu2Cl6", "space_group": "C2/m", "property": "magnetic ground state among collinear orders", "method": {"name": "r²SCAN+U+rVV10 (U = 3 eV on Cu)", "program": "dft", "known_error": "It can choose the wrong order, or give one to a crystal that really has none, and on three antiferromagnets of divalent Cu in our tests, r²SCAN with a U made the strongest coupling 1.3 to 1.9 times the measured one. Its competing phases and elements may have used any of our builds. Put on one zero, their energies agreed within 0.13 meV per atom in nine of ten, but about one magnetic run in fifty ended in another state."}, "caution": "Some of these results are doubtful; see the notes after them.", "structure": {"cell": {"a": 12.971, "b": 6.902, "c": 6.859, "beta": 117.29}, "sites": [["K", "4i", 0.2312, 0, 0.6959], ["Ag", "2a", 0, 0, 0], ["Cu", "4i", 0.4411, 0, 0.2855], ["Cl", "4i", 0.2531, 0, 0.1665], ["Cl", "8j", 0.0523, 0.2508, 0.2953]], "relaxed_in": "r²SCAN+U+rVV10 (U = 3 eV on Cu)", "starting_structure": "a calculated one from the Alexandria database"}, "values": {"magnetic_order": "none", "kind_of_order_is_decided_in_this_method": true, "net_moment_μB_per_formula_unit": 0.0}, "ground_state": {"method": "r²SCAN+U+rVV10", "program": "dft", "energy_above_hull_meV_per_atom": 58}, "notes_on_the_results": {"notes": ["No lower state came from starting with parallel or opposed spins.", "The ground state's Fermi level lies about 0.4 eV below a gap of about 2.5 eV, with 1 hole between them for every 11 atoms.", "The crystal comes out as a metal with its U, which suits insulators: a U favours moments, and an order of charges or orbitals that would open a gap can be missed."]}}